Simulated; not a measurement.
{"formula": "Ba2CuAlF9", "space_group": "P2_1", "property": "magnetic ground state among collinear orders", "method": {"name": "r²SCAN", "program": "dft", "known_error": "On insulators without a U in our tests, it told rightly whether a magnet has a net moment or is an antiferromagnet in 124 of 135, missed measured ordered moments by 0.4 μB on average, and gave an order to 9 of 22 that really have none. Its competing phases and elements may have used one too. Put on one zero, their energies agreed within 0.13 meV per atom in nine of ten, but about one magnetic run in fifty ended in another state."}, "notes": ["The moments are spins alone, and a site's is that within a sphere whose radius is about 0.4 of its atom's shortest bond.", "A label such as F1 counts that element's sites, in the structure's order."], "caution": "Some of these results are doubtful; see the notes after them.", "values": {"magnetic_order": "ferromagnetic", "kind_of_order_is_decided_in_this_method": false, "net_moment_μB_per_formula_unit": 1.0, "magnetisation_T": 0.064, "site_moments_μB": {"Cu": 0.77, "F1": 0.08, "F2": 0.03, "F7": 0.03, "F9": 0.08}, "list_of_orders": [{"order": "spins opposed in all of the Cu–Cu pairs at 5.39 Å, none at 6.23 Å and none at 6.68 Å", "energy_meV_per_magnetic_atom": -0.8}, {"order": "spins opposed in all of the Cu–Cu pairs at 5.39 Å, none at 6.23 Å and all at 6.68 Å", "energy_meV_per_magnetic_atom": -0.8}, {"order": "spins opposed in all of the Cu–Cu pairs at 5.39 Å, half at 6.23 Å and half at 6.68 Å", "energy_meV_per_magnetic_atom": -0.7}, {"order": "spins opposed in all of the Cu–Cu pairs at 5.39 Å, all at 6.23 Å and all at 6.68 Å", "energy_meV_per_magnetic_atom": -0.6}, {"order": "parallel spins", "energy_meV_per_magnetic_atom": 0}]}, "structure": {"cell": {"a": 5.392, "b": 7.313, "c": 9.203, "beta": 90.46}, "sites": [["Ba", "2a", 0.2423, 0, 0.0565], ["Ba", "2a", 0.2497, 0.2256, 0.5838], ["Cu", "2a", 0.2497, 0.5163, 0.2327], ["Al", "2a", 0.2541, 0.7053, 0.6727], ["F", "2a", 0.0059, 0.6821, 0.1732], ["F", "2a", 0.0147, 0.8877, 0.6535], ["F", "2a", 0.0136, 0.5384, 0.6737], ["F", "2a", 0.2284, 0.3593, 0.0516], ["F", "2a", 0.25, 0.6976, 0.4749], ["F", "2a", 0.2632, 0.7262, 0.8621], ["F", "2a", 0.5061, 0.3868, 0.3482], ["F", "2a", 0.5062, 0.037, 0.3288], ["F", "2a", 0.5021, 0.1779, 0.8296]], "relaxed_in": "r²SCAN", "starting_structure": "a calculated one from the Materials Project"}, "ground_state": {"method": "r²SCAN", "program": "dft", "energy_above_hull_meV_per_atom": 18}, "notes_on_the_results": {"notes": ["By their coarse meshes of k-points, the list's energies can be several meV off.", "The lowest orders that were compared lie within 1 meV per magnetic atom of each other, so in this method the crystal would order only below about 10 K, if at all, unless other pairs of spins couple more strongly.", "The magnetic order is undecided, since the lowest states are too close to rank with confidence. One of them has opposed spins and no net moment, and the values are for another.", "No state is clearly lower than this one, of those found from 11 collinear starts. The list's distances and energies, per Cu, are from rougher runs with fewer k-points, on the structure relaxed from parallel spins. With the full k-points, and relaxed only where that promised a gain, the best other state lies 0.8 meV per Cu lower. That is so slight that parallel spins are shown by convention. The gap depends on the order: in r²SCAN and on the same k-points, another state, with opposed spins and no net moment, has a gap that is 0.12 eV wider. The list leaves out further states, from −0.6 up.", "Without a U, the gap in r²SCAN of a compound with moments on an open d shell can be several times too narrow."]}}